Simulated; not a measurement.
{"formula": "Ba3AlF9", "space_group": "Pnma", "property": "phonon spectrum", "method": {"name": "harmonic phonons by finite displacements in r²SCAN", "program": "The DFT code for the forces and phonopy 4.13 for the interpolation, with our own scripts for the force constants and sums", "known_error": "In our tests of r²SCAN on insulators without moments, the highest optical frequency at Γ, without any longitudinal shift, was typically 1.3% from the measured one (91 crystals) and the entropy at 298 K 1.2% (62), with nine in ten within about 6 and 4%, but one soft polar mode was 30% too low."}, "notes": ["The force constants are from frozen waves at 8 distinct wavevectors, on a superlattice that is at least 11 Å across.", "The LO–TO splitting is from Born charges and ε∞ found by perturbation theory with r²SCAN.", "The sums over the modes are given whether or not the crystal survives to each temperature, and leave out anharmonicity and thermal expansion.", "An instability between the calculated wavevectors could be missed, as could a weak one to a uniform strain.", "The Debye temperature is that of a Debye spectrum with the same mean frequency, and can lie far from the usual one, which rests on the sound waves.", "The dispersion's lines are in the reciprocal axes of the conventional cell, and run from Γ up to the wave that doubles the primitive cell. A point with * is interpolated, which is least sure for the lowest branches, and can make a real mode imaginary. At ζ = 0 the longitudinal modes have their shift for that direction. Only the lowest and the highest modes are listed, and … stands for the rest.", "Wavevectors q are in the reciprocal axes of the conventional cell.", "The remaining notes are on the crystal's structure and ground state.", "The gap of a halide in r²SCAN is typically 25 to 35% too narrow, by our tests."], "structure": {"cell": {"a": 10.072, "b": 5.543, "c": 14.835}, "sites": [["Ba", "4c", 0.053, 0.25, 0.1015], ["Ba", "4c", 0.1699, 0.25, 0.5429], ["Ba", "4c", 0.2653, 0.25, 0.8202], ["Al", "4c", 0.4788, 0.25, 0.1682], ["F", "4c", 0.1381, 0.25, 0.275], ["F", "4c", 0.3281, 0.25, 0.1011], ["F", "4c", 0.3601, 0.25, 0.6523], ["F", "8d", 0.0458, 0.0179, 0.4071], ["F", "8d", 0.0812, 0.5192, 0.7413], ["F", "8d", 0.1491, 0.0032, 0.9567]], "relaxed_in": "r²SCAN", "starting_structure": "a measured one from the Crystallography Open Database"}, "values": {"has_imaginary_modes": false, "highest_frequency_cm-1": 660, "optical_frequencies_at_gamma_cm-1": [16, 23, 35, 43, 44, 45, 53, 58, 62, 63, 65, 68, 71, 73, 74, 75, 76, 77, 77, 85, 86, 88, 90, 92, 94, 94, 95, 95, 97, 97, 99, 99, 101, 102, 110, 110, 111, 112, 116, 117, 117, 119, 121, 124, 124, 133, 134, 136, 136, 139, 143, 143, 146, 149, 151, 152, 154, 158, 159, 160, 160, 163, 165, 168, 172, 178, 183, 183, 183, 184, 185, 185, 205, 205, 208, 208, 210, 212, 216, 219, 224, 225, 230, 232, 233, 234, 235, 235, 236, 237, 237, 238, 242, 263, 265, 270, 279, 283, 287, 296, 300, 315, 316, 316, 317, 322, 324, 326, 328, 329, 329, 330, 338, 338, 341, 351, 352, 376, 378, 383, 383, 384, 386, 388, 389, 390, 391, 393, 394, 395, 399, 399, 402, 405, 417, 418, 418, 536, 537, 538, 540, 574, 580, 592, 593, 595, 596, 601, 605, 617, 625, 630, 660], "frequencies_at_zone_boundary_cm-1": {"q = (0, 0, 1/2)": [12, 12, 26, 26, 28, 28, 44, 44, 47, 47, 61, 61, 65, 65, 66, 66, 70, 70, 76, 76, 78, 78, 84, 84, 89, 89, 91, 91, 91, 91, 95, 95, 100, 100, 102, 102, 111, 111, 112, 112, 116, 116, 119, 119, 122, 122, 127, 127, 129, 129, 137, 137, 138, 138, 146, 146, 150, 150, 156, 156, 156, 156, 160, 160, 166, 166, 178, 178, 182, 182, 183, 183, 184, 184, 205, 205, 208, 208, 211, 211, 217, 217, 222, 222, 227, 227, 233, 233, 234, 234, 236, 236, 238, 238, 240, 240, 267, 267, 280, 280, 291, 291, 304, 304, 315, 315, 316, 316, 323, 323, 328, 328, 329, 329, 338, 338, 339, 339, 351, 351, 377, 377, 385, 385, 385, 385, 387, 387, 389, 389, 393, 393, 401, 401, 403, 403, 413, 413, 419, 419, 537, 537, 541, 541, 576, 576, 592, 592, 596, 596, 612, 612, 621, 621, 659, 659], "q = (1/2, 0, 1/2)": [27, 27, 33, 33, 40, 40, 44, 44, 47, 47, 53, 53, 66, 66, 68, 68, 69, 69, 76, 76, 81, 81, 82, 82, 84, 84, 90, 90, 93, 93, 97, 97, 104, 104, 106, 106, 108, 108, 109, 109, 109, 109, 114, 114, 117, 117, 120, 120, 135, 135, 138, 138, 140, 140, 147, 147, 149, 149, 154, 154, 159, 159, 160, 160, 167, 167, 175, 175, 182, 182, 183, 183, 183, 183, 203, 203, 203, 203, 212, 212, 216, 216, 225, 225, 228, 228, 234, 234, 238, 238, 238, 238, 238, 238, 239, 239, 266, 266, 278, 278, 287, 287, 309, 309, 313, 313, 318, 318, 323, 323, 328, 328, 329, 329, 336, 336, 340, 340, 351, 351, 377, 377, 385, 385, 386, 386, 390, 390, 392, 392, 394, 394, 395, 395, 402, 402, 411, 411, 420, 420, 537, 537, 538, 538, 592, 592, 594, 594, 596, 596, 596, 596, 638, 638, 644, 644], "q = (1/2, 0, 0)": [31, 31, 33, 33, 36, 36, 37, 37, 55, 55, 59, 59, 60, 60, 66, 66, 66, 66, 73, 73, 82, 82, 84, 84, 85, 85, 90, 90, 96, 96, 97, 97, 102, 102, 107, 107, 108, 108, 110, 110, 110, 110, 116, 116, 118, 118, 121, 121, 129, 129, 138, 138, 143, 143, 146, 146, 150, 150, 154, 154, 159, 159, 161, 161, 166, 166, 171, 171, 183, 183, 183, 183, 183, 183, 203, 203, 205, 205, 212, 212, 216, 216, 225, 225, 227, 227, 234, 234, 236, 236, 236, 236, 240, 240, 243, 243, 266, 266, 277, 277, 286, 286, 309, 309, 312, 312, 319, 319, 323, 323, 326, 326, 329, 329, 339, 339, 341, 341, 351, 351, 377, 377, 385, 385, 386, 386, 390, 390, 392, 392, 394, 394, 395, 395, 403, 403, 410, 410, 419, 419, 537, 537, 538, 538, 588, 588, 592, 592, 596, 596, 606, 606, 632, 632, 646, 646], "q = (0, 1/2, 1/2)": [47, 47, 55, 55, 60, 60, 61, 61, 70, 70, 70, 70, 72, 72, 74, 74, 76, 76, 77, 77, 81, 81, 87, 87, 91, 91, 92, 92, 95, 95, 96, 96, 104, 104, 112, 112, 114, 114, 114, 114, 118, 118, 123, 123, 126, 126, 132, 132, 137, 137, 140, 140, 149, 149, 149, 149, 161, 161, 166, 166, 167, 167, 172, 172, 174, 174, 176, 176, 182, 182, 193, 193, 196, 196, 202, 202, 220, 220, 224, 224, 224, 224, 229, 229, 233, 233, 237, 237, 243, 243, 243, 243, 245, 245, 248, 248, 262, 262, 263, 263, 279, 279, 281, 281, 285, 285, 289, 289, 319, 319, 320, 320, 325, 325, 327, 327, 345, 345, 352, 352, 378, 378, 383, 383, 388, 388, 392, 392, 393, 393, 399, 399, 402, 402, 410, 410, 412, 412, 431, 431, 531, 531, 534, 534, 574, 574, 592, 592, 600, 600, 601, 601, 617, 617, 645, 645], "q = (1/2, 1/2, 1/2)": [48, 48, 48, 48, 60, 60, 60, 60, 67, 67, 67, 67, 73, 73, 73, 73, 77, 77, 77, 77, 84, 84, 84, 84, 91, 91, 91, 91, 96, 96, 96, 96, 109, 109, 109, 109, 117, 117, 117, 117, 124, 124, 124, 124, 127, 127, 127, 127, 139, 139, 139, 139, 146, 146, 146, 146, 162, 162, 162, 162, 168, 168, 168, 168, 175, 175, 175, 175, 188, 188, 188, 188, 202, 202, 202, 202, 220, 220, 220, 220, 227, 227, 227, 227, 234, 234, 234, 234, 244, 244, 244, 244, 248, 248, 248, 248, 261, 261, 261, 261, 279, 279, 279, 279, 288, 288, 288, 288, 319, 319, 319, 319, 326, 326, 326, 326, 349, 349, 349, 349, 381, 381, 381, 381, 389, 389, 389, 389, 399, 399, 399, 399, 403, 403, 403, 403, 421, 421, 421, 421, 532, 532, 532, 532, 584, 584, 584, 584, 602, 602, 602, 602, 630, 630, 630, 630], "q = (0, 1/2, 0)": [50, 50, 55, 55, 58, 58, 59, 59, 67, 67, 69, 69, 72, 72, 74, 74, 76, 76, 79, 79, 82, 82, 86, 86, 87, 87, 92, 92, 98, 98, 101, 101, 106, 106, 112, 112, 112, 112, 115, 115, 120, 120, 122, 122, 123, 123, 132, 132, 137, 137, 140, 140, 147, 147, 151, 151, 160, 160, 167, 167, 168, 168, 170, 170, 173, 173, 176, 176, 184, 184, 191, 191, 198, 198, 201, 201, 220, 220, 222, 222, 225, 225, 229, 229, 232, 232, 237, 237, 243, 243, 245, 245, 245, 245, 247, 247, 260, 260, 265, 265, 279, 279, 281, 281, 285, 285, 289, 289, 319, 319, 320, 320, 325, 325, 327, 327, 348, 348, 349, 349, 378, 378, 382, 382, 389, 389, 393, 393, 396, 396, 399, 399, 400, 400, 405, 405, 414, 414, 431, 431, 531, 531, 534, 534, 574, 574, 593, 593, 600, 600, 602, 602, 617, 617, 644, 644], "q = (1/2, 1/2, 0)": [50, 50, 50, 50, 56, 56, 56, 56, 69, 69, 69, 69, 73, 73, 73, 73, 75, 75, 75, 75, 81, 81, 81, 81, 92, 92, 92, 92, 104, 104, 104, 104, 110, 110, 110, 110, 115, 115, 115, 115, 121, 121, 121, 121, 127, 127, 127, 127, 139, 139, 139, 139, 146, 146, 146, 146, 163, 163, 163, 163, 166, 166, 166, 166, 174, 174, 174, 174, 190, 190, 190, 190, 201, 201, 201, 201, 221, 221, 221, 221, 226, 226, 226, 226, 234, 234, 234, 234, 245, 245, 245, 245, 248, 248, 248, 248, 260, 260, 260, 260, 280, 280, 280, 280, 288, 288, 288, 288, 319, 319, 319, 319, 326, 326, 326, 326, 349, 349, 349, 349, 381, 381, 381, 381, 389, 389, 389, 389, 397, 397, 397, 397, 404, 404, 404, 404, 421, 421, 421, 421, 532, 532, 532, 532, 584, 584, 584, 584, 602, 602, 602, 602, 630, 630, 630, 630]}, "dispersion_cm-1": {"(ζ, 0, 0)": {"ζ = 0": [0, 0, 0, 16, 23, 35, 43, 44, 45, 53, 58, 62, 63, 65, 68, 71, 73, "…", 612, 625, 630, 636, 660], "ζ = 1/4*": [18, 20, 23, 26, 35, 38, 40, 42, 48, 52, 54, 57, 63, 67, 67, "…", 610, 629, 632, 638, 655], "ζ = 1/2": [31, 31, 33, 33, 36, 36, 37, 37, 55, 55, 59, 59, 60, 60, 66, 66, 66, 66, 73, 73, 82, 82, 85, 85, 85, 85, 90, 90, 96, 96, "…", 592, 592, 596, 596, 606, 606, 632, 632, 646, 646]}, "(0, ζ, 0)": {"ζ = 0": [0, 0, 0, 16, 35, 43, 44, 45, 53, 56, 61, 62, 63, 65, 68, 71, 73, "…", 617, 625, 630, 641, 660], "ζ = 1/4*": [28, 36, 48, 52, 52, 55, 55, 62, 63, 64, 64, 65, 68, 68, 72, "…", 616, 618, 628, 633, 644], "ζ = 1/2": [50, 50, 55, 55, 58, 58, 59, 59, 67, 67, 69, 69, 72, 72, 74, 74, 76, 76, 79, 79, 82, 82, 86, 86, 87, 87, 92, 92, 98, 98, "…", 593, 593, 600, 600, 602, 602, 617, 617, 644, 644]}, "(0, 0, ζ)": {"ζ = 0": [0, 0, 0, 16, 23, 35, 43, 45, 45, 53, 58, 62, 63, 65, 68, 71, 73, 74, "…", 617, 618, 625, 658, 660], "ζ = 1/4*": [7, 13, 15, 24, 24, 32, 38, 43, 45, 58, 59, 62, 64, 65, 65, 68, "…", 616, 618, 624, 659, 660], "ζ = 1/2": [12, 12, 26, 26, 27, 27, 44, 44, 47, 47, 61, 61, 65, 65, 66, 66, 70, 70, 76, 76, 78, 78, 84, 84, 89, 89, 91, 91, 91, 91, "…", 592, 592, 596, 596, 612, 612, 621, 621, 659, 659]}}, "density_of_states": {"bin_width_cm-1": 40, "percent_of_modes": [1, 12, 15, 10, 9, 11, 6, 5, 7, 8, 5, 0, 0, 3, 3, 4, 1]}, "mean_frequency_cm-1": 245, "mean_frequency_by_element_cm-1": {"Ba": 103, "Al": 467, "F": 267}, "debye_temperature_of_the_mean_frequency_K": 469, "widest_gap_cm-1": 100, "branch_groups": [{"branches": 120, "range_cm-1": [0, 353], "kinetic_energy_percent": {"F": 68, "Ba": 30}}, {"branches": 20, "range_cm-1": [376, 431], "kinetic_energy_percent": {"F": 90}}, {"branches": 4, "range_cm-1": [531, 541], "kinetic_energy_percent": {"F": 91}}, {"branches": 12, "range_cm-1": [573, 660], "kinetic_energy_percent": {"Al": 58, "F": 42}}], "zero_point_energy_meV_per_atom": 45.5, "vibrational_free_energy_meV_per_atom": {"50 K": 45, "100 K": 42, "200 K": 26, "298 K": 1, "600 K": -116, "1000 K": -328}, "vibrational_entropy_J_per_K_mol_atoms": {"50 K": 3.2, "100 K": 9.4, "200 K": 20.3, "298 K": 28.4, "600 K": 44.5, "1000 K": 57.0}, "isochoric_heat_capacity_J_per_K_mol_atoms": {"50 K": 5.9, "100 K": 12.3, "200 K": 18.9, "298 K": 21.6, "600 K": 24.0, "1000 K": 24.6}, "isochoric_specific_heat_at_298_K_J_per_g_K": 0.461, "mean_on_site_force_constant_N_per_m": {"Ba": 110, "Al": 404, "F": 101}, "rms_displacement_along_one_axis_at_298_K_Å": {"Ba": 0.101, "Al": 0.092, "F": 0.137}, "rms_displacement_along_one_axis_at_0_K_Å": {"Ba": 0.039, "Al": 0.046, "F": 0.069}, "rms_displacement_by_axis_at_298_K_Å": {"Ba": {"a": 0.094, "b": 0.111, "c": 0.096}, "Al": {"a": 0.085, "b": 0.096, "c": 0.095}, "F": {"a": 0.12, "b": 0.151, "c": 0.138}}}, "ground_state": {"method": "r²SCAN", "program": "dft", "energy_above_hull_meV_per_atom": 8, "magnetic_order": "none"}, "notes_on_the_results": {"notes": ["The optical frequencies at Γ are without the shift of the longitudinal modes, which takes none above the highest.", "The zone's boundary is listed only where a wave doubles the cell. The softest mode there has 72% of its kinetic energy on Ba and 26% on F, and moves the atoms mostly along b."]}, "run_times": {"this_property": ["r²SCAN single point (52 atoms, 16 k-points): 39 s on 4 vCPUs (AMD EPYC).", "r²SCAN single point, 195 runs: from 16 s (52 atoms, 16 k-points) to 73 s (104 atoms, 2×2×2 k-mesh) on 16 vCPUs, summing to 1.8 h.", "r²SCAN DFPT permittivity and Born charges with their ground state (52 atoms, 12 k-points, further k-points of its own for the field's response): 57 s on 16 vCPUs (AMD EPYC).", "phonopy, phonon spectrum and thermal properties from given force constants (52 atoms): 28 s on 4 vCPUs (Intel Xeon).", "phonopy, phonon density of states from given force constants (52 atoms): 4 s on 4 vCPUs (Intel Xeon).", "phonopy, phonon dispersion from given force constants (52 atoms): 3 s on 4 vCPUs (Intel Xeon).", "Together these used 29 vCPU-hours."]}}